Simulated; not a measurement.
{"formula": "Eu2Re6S11", "space_group": "R-3c", "property": "electric field gradients and quadrupole couplings", "method": {"name": "r²SCAN", "program": "dft", "known_error": "In our tests on 74 crystals, none a known magnet or with a U, 83 quadrupole couplings lay typically 10% from the measured ones, but small ones can be far off, and in four salts with nearly degenerate d orbitals Fe's Mössbauer splittings were mostly 1.6 to 3 times too large."}, "notes": ["The gradients are for atoms at rest. Vzz is the tensor's principal value of largest size. A coupling is the size of eQVzz/h, for the isotope's tabulated quadrupole moment Q (Stone, IAEA, INDC(NDS)-0833, 2021). A site's number counts its element's sites in the structure's order. The gradients are calculated with harder PAW data than usual, which can change the gradients at elements other than Re by about a tenth.", "Spin–orbit coupling is left out, which can move the gradients at and beside Eu and Re. In our tests it moved some heavy elements' by next to nothing, and Bi's in Bi₂Se₃ by over half.", "We haven't compared a gradient at Eu with measurement, so the known error doesn't cover it.", "The gradients are those of the magnetic state, whose order, uneven filling of the orbitals or slight distortion can give a site a gradient or an asymmetry that the structure's symmetry forbids. Where it makes a site's atoms differ, the largest is given. An NQR line leaves out the hyperfine field of that order, which would split it.", "The remaining notes are on the crystal's structure and ground state.", "r²SCAN can make the volume of a compound of divalent Eu 5% too small.", "r²SCAN puts europium's filled 4f states too high, so the real gap may be much wider than r²SCAN's.", "With spin–orbit coupling a gap in r²SCAN is usually too narrow, so it needn't be nearer the real one than the gap without.", "r²SCAN can choose the wrong magnetic order, or give one to a crystal that really has none."], "caution": "The crystal's structure or ground state is in some doubt; see the notes after the results.", "structure": {"cell": {"a": 9.068, "c": 31.553}, "sites": [["Eu", "12c", 0, 0, 0.1899], ["Re", "36f", 0.0288, 0.178, 0.4658], ["S", "12c", 0, 0, 0.0927], ["S", "18e", 0.7485, 0, 0.25], ["S", "36f", 0.0024, 0.3891, 0.1968]], "relaxed_in": "r²SCAN", "starting_structure": "a measured one from the Crystallography Open Database"}, "values": {"sites": {"Eu": {"Vzz_1e21_V_per_m2": -8.82, "asymmetry": 0.0, "isotope": "151Eu", "quadrupole_coupling_size_MHz": 193, "highest_NQR_line_MHz": 57.8}, "Re": {"Vzz_1e21_V_per_m2": 9.73, "asymmetry": 0.48, "Vzz_axis": "at right angles to c (towards a neighbouring S)", "isotope": "187Re", "quadrupole_coupling_size_MHz": 456, "highest_NQR_line_MHz": 131}, "S1": {"Vzz_1e21_V_per_m2": 1.19, "asymmetry": 0.0, "isotope": "33S", "quadrupole_coupling_size_MHz": 2.0, "highest_NQR_line_MHz": 1.0}, "S2": {"Vzz_1e21_V_per_m2": -11.1, "asymmetry": 0.72, "isotope": "33S", "quadrupole_coupling_size_MHz": 18.6, "highest_NQR_line_MHz": 10.1}, "S3": {"Vzz_1e21_V_per_m2": 1.3, "asymmetry": 0.46, "isotope": "33S", "quadrupole_coupling_size_MHz": 2.18, "highest_NQR_line_MHz": 1.13}}}, "ground_state": {"method": "r²SCAN", "program": "dft", "energy_above_hull_meV_per_atom": 0, "magnetic_order": "ferromagnetic", "kind_of_order_is_decided_in_this_method": false}, "notes_on_the_results": {"notes": ["By Löwdin's projections, Re's d orbitals hold 5.82 electrons, and dxy + dx²−y² − (dxz + dyz)/2 − dz² is +0.03, with z along the axis of Vzz. These counts move charge from anions to cations, so they compare only between sites with like neighbours, and to about 0.03 electron. A positive imbalance makes Vzz more positive, but uneven p orbitals, which aren't counted, often outweigh it.", "The remaining notes are on the crystal's structure and ground state.", "The magnetic order is undecided, since the lowest states are too close to rank with confidence.", "The ground state's band edges weren't searched for again with spin–orbit coupling, so its gap with that may be too wide."]}, "run_times": {"this_property": ["r²SCAN single point with electric field gradients (38 atoms, 4×4×4 k-mesh, spin-polarised, 800 eV cutoff): 5.7 min on 16 vCPUs (AMD EPYC).", "r²SCAN single point (38 atoms, 4×4×4 k-mesh, spin-polarised): 92 s on 16 vCPUs (AMD EPYC).", "Together these used 1.9 vCPU-hours."]}}